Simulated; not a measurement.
{"material": "amorphous Al₆₉La₂₆Si₅ oxide", "family": "amorphous high-κ oxides", "design": {"base": "Al", "second": "La", "second_percent": 26, "third": "Si", "third_percent": 5, "fourth": null, "fourth_percent": 0, "nitrogen": 0}, "nominal_atomic_percent": {"Al": 27.33, "La": 10.3, "O": 60.4, "Si": 1.98}, "method": "One cell of this glass, which learned potentials quenched from the melt and DFT then relaxed. One cell's values scatter about the glass's. Springs kept the hot anions from pairing. So fast a quench leaves more disorder than a real glass has, and the composition may really crystallise or unmix. VASP then calculated the cells in r²SCAN+rVV10 at one k-point, without spin. A cell counts as relaxed if no force is over 0.15 eV/Å. A learned potential proposes how the ions follow a strain or a field, and directions in which it slides are pinned. That can leave one cell's modulus a fifth too high. The moduli are Voigt's averages, an upper bound. Neighbours are counted within 1.32 times the cation's usual distance to its three nearest anions, and their means are over the cations. The mean bond length averages each kind of bond's median. The formation energy is from the elements' crystals and molecules, whose runs had their own cutoff and k-meshes, with no correction. The electrons' responses are plain r²SCAN's. The spectrum is of independent electrons on a finer mesh, with the empty bands raised by HSE06's shift. Tauc's line is fitted where α is 30,000 to 200,000 per cm, and no gap is given where it ends well below the cells' lowest transitions. The index is at 633 nm, from ε∞ in a finite field, with that spectrum's dispersion.", "check_against_measurements": {"summary": "Against measurements on dense films and bulk glasses of oxides and oxynitrides, this method's mean error, and its root-mean-square error in a change, were: density 1% low and 5% (45 cases); Young's modulus 18% low and 21% (29 cases); index 1% high and 3% (34 cases); dielectric constant κ 3% low and 37% (76 cases); Tauc gap 13% low and 23% (31 cases, and 1 with no value). Over amorphous materials of all sorts, they were 1% high and 2% for 50 bond lengths, and 1% high and 13% for 53 coordination numbers. No formation energy or thermal conductivity was compared.", "properties": {"density": {"bar": "met", "least_change_taken_as_resolved": "12%"}, "Young's modulus": {"bar": "missed, with an error in a change of 21% (23% among films), against a bar of 11% and 64% for predicting no change", "least_change_taken_as_resolved": "26%"}, "refractive index": {"bar": "missed, with an error in a change of 4.1% among films, against a bar of 3.5% and 19% for predicting no change", "least_change_taken_as_resolved": "7%"}, "dielectric constant κ": {"bar": "missed, with an error in a change of 37% (45% among films), against a bar of 15% and 90% for predicting no change", "least_change_taken_as_resolved": "57%"}, "Tauc gap": {"bar": "missed, with an error in a change of 23%, against a bar of 9% and 39% for predicting no change", "least_change_taken_as_resolved": "26%"}, "mean bond length": {"bar": "missed, with an error in a change of 2.7% among films, against a bar of 2% and 22% for predicting no change", "least_change_taken_as_resolved": "4%"}, "mean coordination number": {"bar": "missed, with an error in a change of 13% (15% among films), against a bar of 10% and 69% for predicting no change", "least_change_taken_as_resolved": "17%"}}}, "atoms_in_the_cell": {"Al": 28, "La": 10, "O": 61, "Si": 2}, "density_g_per_cm3": 4.105, "youngs_modulus_gpa": 125.935, "mean_coordination": 5.1, "mean_bond_length_angstrom": 2.044, "formation_energy_ev_per_atom": -3.394, "static_dielectric_constant": 11.107, "refractive_index": 1.767, "tauc_gap_ev": 6.257, "bulk_modulus_gpa": 102.987, "shear_modulus_gpa": 48.579, "electronic_dielectric_constant": 3.069, "hse06_gap_between_levels_at_gamma_ev": 5.225, "failures": [], "structure_from_the_learned_potential": {"cubic_cell_side_angstrom": 10.878, "positions_angstrom": {"Al": [[10.408, 8.756, 0.888], [4.255, 9.963, 6.539], [3.759, 4.884, 0.486], [0.324, 8.492, 8.6], [0.052, 3.519, 8.355], [10.106, 6.149, 3.088], [10.057, 3.527, 5.263], [0.146, 0.83, 4.092], [7.04, 7.765, 3.286], [5.294, 0.674, 3.959], [1.757, 6.162, 7.692], [8.521, 7.562, 7.586], [8.241, 2.585, 10.151], [3.154, 3.849, 8.445], [9.51, 9.123, 3.913], [7.337, 7.467, 0.173], [10.312, 6.538, 5.819], [10.186, 3.013, 1.649], [8.336, 10.22, 10.08], [6.44, 8.805, 8.338], [3.363, 3.171, 2.915], [1.882, 2.512, 0.159], [8.618, 4.936, 7.943], [7.138, 2.631, 5.088], [5.662, 9.626, 1.114], [1.783, 5.427, 4.502], [2.024, 7.33, 1.986], [6.464, 4.862, 9.882]], "La": [[1.4, 9.123, 5.71], [2.715, 1.928, 5.84], [5.548, 5.633, 6.338], [7.248, 4.417, 2.562], [10.212, 5.746, 10.71], [9.32, 0.789, 7.051], [3.723, 7.728, 9.877], [5.843, 1.479, 8.375], [2.7, 10.63, 1.912], [8.226, 0.434, 2.221]], "O": [[3.836, 8.515, 5.616], [3.472, 6.079, 4.77], [6.845, 4.8, 8.132], [4.053, 1.871, 3.827], [8.628, 8.678, 0.138], [3.364, 5.535, 7.928], [8.124, 6.37, 3.301], [5.64, 7.25, 4.197], [9.732, 4.612, 2.161], [1.916, 7.885, 8.123], [3.233, 8.128, 3.076], [7.459, 5.682, 0.292], [9.201, 3.868, 9.362], [10.041, 10.727, 10.669], [0.317, 10.244, 8.409], [6.907, 10.618, 0.296], [10.686, 1.772, 8.818], [10.075, 10.438, 5.001], [1.708, 0.053, 4.123], [7.332, 1.832, 6.634], [10.002, 9.785, 2.381], [2.274, 3.768, 4.196], [6.817, 1.491, 3.775], [1.702, 3.195, 7.699], [5.091, 9.853, 8.077], [7.79, 9.231, 3.837], [0.103, 7.972, 10.184], [8.113, 9.441, 8.406], [6.785, 7.674, 7.079], [2.654, 10.627, 6.803], [10.238, 8.039, 7.128], [8.736, 6.496, 8.965], [6.178, 4.072, 4.863], [4.902, 5.545, 10.238], [10.26, 7.644, 4.434], [6.426, 8.065, 1.625], [3.016, 3.627, 10.23], [10.457, 1.632, 2.674], [5.069, 0.289, 5.644], [8.636, 3.167, 4.375], [1.653, 0.838, 10.442], [4.338, 2.914, 7.562], [1.367, 8.827, 1.343], [1.192, 6.24, 3.059], [4.386, 4.264, 1.986], [0.538, 5.283, 8.613], [4.116, 9.491, 0.327], [10.124, 7.165, 1.65], [5.186, 10.47, 2.594], [6.144, 7.994, 9.843], [8.77, 6.059, 6.5], [1.238, 6.38, 6.03], [2.712, 6.324, 0.682], [8.594, 2.501, 0.99], [9.718, 3.664, 7.004], [2.544, 2.184, 1.705], [0.137, 2.025, 5.408], [6.55, 3.105, 10.135], [10.609, 5.087, 4.684], [0.383, 3.355, 0.305], [8.124, 1.049, 9.247]], "Si": [[4.058, 7.515, 4.319], [0.295, 0.46, 9.643]]}}, "structure_relaxed_by_dft": {"cubic_cell_side_angstrom": 10.872, "positions_angstrom": {"Al": [[10.468, 8.83, 0.812], [4.261, 9.932, 6.534], [3.699, 4.928, 0.523], [0.354, 8.509, 8.525], [0.025, 3.514, 8.401], [10.212, 6.131, 3.078], [10.039, 3.519, 5.278], [0.136, 0.84, 4.096], [7.021, 7.78, 3.227], [5.295, 0.664, 3.992], [1.768, 6.149, 7.711], [8.514, 7.565, 7.548], [8.213, 2.573, 10.153], [3.133, 3.82, 8.461], [9.486, 9.095, 3.905], [7.28, 7.44, 0.149], [10.301, 6.515, 5.804], [10.182, 3.035, 1.63], [8.352, 10.152, 10.109], [6.427, 8.789, 8.319], [3.343, 3.166, 2.946], [1.864, 2.535, 0.159], [8.575, 4.931, 7.924], [7.145, 2.647, 5.096], [5.688, 9.653, 1.147], [1.826, 5.371, 4.568], [1.728, 7.331, 1.937], [6.396, 4.844, 9.882]], "La": [[1.465, 9.046, 5.554], [2.699, 1.878, 5.872], [5.513, 5.654, 6.339], [7.27, 4.465, 2.578], [10.167, 5.798, 10.657], [9.327, 0.746, 7.075], [3.651, 7.809, 9.969], [5.844, 1.453, 8.35], [2.739, 10.677, 1.931], [8.249, 0.472, 2.275]], "O": [[3.919, 8.484, 5.59], [3.485, 6.06, 4.808], [6.796, 4.806, 8.131], [4.025, 1.815, 3.795], [8.657, 8.55, 0.159], [3.367, 5.487, 7.902], [8.215, 6.472, 3.144], [5.6, 7.193, 4.053], [9.746, 4.652, 2.12], [1.947, 7.877, 8.093], [3.018, 8.13, 3.155], [7.426, 5.664, 0.278], [9.154, 3.866, 9.353], [10.067, 10.639, 10.679], [0.323, 10.262, 8.395], [6.994, 10.58, 0.381], [10.621, 1.765, 8.859], [10.04, 10.436, 4.96], [1.689, 0.051, 4.114], [7.365, 1.836, 6.633], [9.98, 9.728, 2.359], [2.299, 3.711, 4.292], [6.795, 1.512, 3.789], [1.67, 3.151, 7.748], [5.087, 9.85, 8.076], [7.762, 9.228, 3.826], [0.11, 7.99, 10.108], [8.116, 9.404, 8.423], [6.776, 7.689, 7.033], [2.635, 10.54, 6.751], [10.239, 8.039, 7.081], [8.713, 6.493, 8.924], [6.192, 4.095, 4.873], [4.861, 5.579, 10.278], [10.291, 7.629, 4.405], [6.379, 8.057, 1.584], [3.008, 3.645, 10.246], [10.458, 1.652, 2.667], [5.062, 0.32, 5.688], [8.632, 3.176, 4.348], [1.66, 0.862, 10.431], [4.3, 2.856, 7.581], [1.452, 8.959, 1.199], [1.26, 6.106, 3.115], [4.338, 4.282, 2.015], [0.547, 5.276, 8.643], [4.176, 9.621, 0.302], [10.613, 7.194, 1.653], [5.202, 10.418, 2.657], [6.111, 7.98, 9.814], [8.744, 6.061, 6.472], [1.224, 6.314, 6.052], [2.622, 6.353, 0.69], [8.575, 2.522, 1.004], [9.713, 3.689, 7.015], [2.469, 2.234, 1.733], [0.11, 2.009, 5.431], [6.513, 3.083, 10.119], [10.565, 5.071, 4.679], [0.35, 3.363, 0.252], [8.115, 1.005, 9.285]], "Si": [[4.023, 7.49, 4.263], [0.302, 0.456, 9.647]]}}, "run_times": ["melt and quench on the learned potential PET-MAD-S 1.6 (with VASP's single points, to correct its pressure), 6 runs (101 atoms): 7,630 to 7,749 s each on 4 vCPUs (AMD EPYC).", "r²SCAN+rVV10 relaxation in VASP, 6 runs (101 atoms): 283 to 1,018 s each on 16 vCPUs (AMD EPYC, Intel Xeon).", "r²SCAN response to a field in VASP, 4 runs (101 atoms): 1,246 to 2,435 s each on 16 vCPUs (AMD EPYC, Intel Xeon).", "r²SCAN+rVV10 force constants in VASP, 4 runs (101 atoms): 632 to 1,059 s each on 16 vCPUs (AMD EPYC, Intel Xeon).", "r²SCAN+rVV10 elastic constants in VASP, 6 runs (101 atoms): 897 to 1,578 s each on 16 vCPUs (AMD EPYC, Intel Xeon).", "HSE06 levels in VASP, 4 runs (101 atoms): 150 to 358 s each on 16 vCPUs (AMD EPYC, Intel Xeon).", "r²SCAN optical spectrum in VASP, 4 runs (101 atoms): 541 to 839 s each on 16 vCPUs (AMD EPYC)."]}